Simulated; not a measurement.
{"formula": "Ti3InO", "space_group": "Imma", "property": "relaxed structure and formation energy", "method": {"name": "r²SCAN", "program": "dft", "known_error": "On compounds other than oxides and halides in our tests, it missed measured formation enthalpies by 0.06 eV per atom and volumes by 1.6% on average. Its competing phases and elements may have used any of our builds. Put on one zero, their energies agreed within 0.13 meV per atom in nine of ten, but about one magnetic run in fifty ended in another state."}, "notes": ["A learned potential took the relaxation's first steps, and DFT finished it. No distortion of lower symmetry was looked for, except any that an order of spins or orbitals brings, so the crystal may be unstable against one.", "The hull is built from a list of measured and predicted phases of these elements, in the same method. Most of those were relaxed by a learned potential and then loosely by DFT, which in a few left the potential's cell as it was.", "In our tests the cohesive energies of 22 transition metals missed by 0.4 eV per atom on average, and a compound carries its elements' errors in proportion.", "The states at the Fermi level are averaged over about 0.1 eV.", "A label such as Ti1 counts that element's sites, in the structure's order.", "The formation energy is relative to ω-Ti (lower in r²SCAN than its usual form), tetragonal In and O₂ molecules.", "r²SCAN can give a metal moments that are too large, or that the real one lacks, and can choose the wrong order."], "caution": "Some of these results are doubtful; see the notes after them.", "structure": {"cell": {"a": 4.026, "b": 4.236, "c": 17.56}, "sites": [["Ti", "4e", 0, 0.25, 0.0626], ["Ti", "4e", 0, 0.25, 0.3021], ["Ti", "4e", 0, 0.25, 0.8086], ["In", "4e", 0, 0.25, 0.567], ["O", "4e", 0, 0.25, 0.1818]], "relaxed_in": "r²SCAN", "before_relaxation": {"source": "a calculated one from the Alexandria database", "space_group": "Imma", "cell": {"a": 4.051, "b": 4.263, "c": 17.591}, "sites": [["Ti", "4e", 0, 0.25, 0.063], ["Ti", "4e", 0, 0.25, 0.3025], ["Ti", "4e", 0, 0.25, 0.8099], ["In", "4e", 0, 0.25, 0.5664], ["O", "4e", 0, 0.25, 0.1828]]}}, "values": {"formation_energy_eV_per_atom": -1.262, "energy_above_hull_meV_per_atom": 35, "cohesive_energy_eV_per_atom": 5.12, "band_gap_eV": 0.0, "states_at_fermi_level_per_eV_per_atom": 0.39, "unenhanced_sommerfeld_coefficient_mJ_per_K2_per_mol_of_atoms": 0.91, "density_g_per_cm3": 6.09, "volume_Å3_per_atom": 14.97, "magnetic_order": "antiferromagnetic", "kind_of_order_is_decided_in_this_method": true, "net_moment_μB_per_formula_unit": 0.0, "dimensions_of_bonding": 3, "is_polar": false, "nearest_neighbours_Å": {"Ti–O": 2.03, "Ti–In": 2.92}, "neighbours": {"Ti1": "1 O at 2.09 Å, 6 In (4 at 2.92 and 2 at 3.04 Å) and 6 Ti (2 at 3.05, 2 at 3.10 and 2 at 3.11 Å)", "Ti2": "3 O (2 at 2.03 and 1 at 2.11 Å), 10 Ti at 2.72 to 3.11 Å and 2 In at 3.13 Å", "Ti3": "2 O at 2.12 Å (171° apart), 10 Ti at 2.87 to 3.10 Å and 2 In at 2.97 Å", "In": "10 Ti at 2.92 to 3.13 Å and 2 In at 3.17 Å", "O": "6 Ti at 2.03 to 2.12 Å [OTi₆ octahedron, angles 82 to 98°]"}, "lowest_mixture_of_other_formulas": [{"formula": "Ti2O", "space_group": "Pnnm", "share_of_atoms": 0.6, "formation_energy_eV_per_atom": -1.986, "structure_is_by_analogy": true}, {"formula": "TiIn", "space_group": "P4/mmm", "share_of_atoms": 0.4, "formation_energy_eV_per_atom": -0.263, "structure_is_from": "the Materials Project"}], "energy_above_that_mixture_meV_per_atom": 35}, "notes_on_the_results": {"notes": ["Through its 1 O, Ti1 shares corners with 5 Ti (Ti–O–Ti 95 to 180°). Through its 3 O, Ti2 shares edges with 2 Ti, and corners with 11 Ti (Ti–O–Ti 85 to 180°). Through its 2 O, Ti3 shares corners with 10 Ti (Ti–O–Ti 85 to 171°). That count leaves out In.", "Another structure of this formula, one from OQMD in space group Cmcm, lies 9 meV per atom below the crystal. That structure has a formation energy of −1.271 eV per atom and 14.9 Å³ per atom, and is listed with 10 atoms in its primitive cell. On its own mesh of k-points, that structure's gap is zero in r²SCAN (a full calculation may find another magnetic order, and a gap that differs by about 1 eV).", "In its magnetic order, a distortion strains the crystal by up to 0.5% and shifts atoms by up to 0.02 Å, which is averaged out in the structure that is given."]}, "run_times": {"relaxation_and_ground_state": ["The learned potential PET-MAD, first guess at the structure, which DFT may not use (10 atoms): 10 s on 4 vCPUs (AMD EPYC).", "r²SCAN single point, 4 runs (10 atoms): from 11 s (64 k-points, spin-polarised) to 20 s (200 k-points, spin-polarised, light settings) on 4 vCPUs (AMD EPYC), summing to 58 s.", "r²SCAN single point, 12 runs (spin-polarised): from 10 s (20 atoms, 100 k-points, light settings) to 34 s (20 atoms, 288 k-points) on 16 vCPUs (AMD EPYC), summing to 3.4 min.", "r²SCAN relaxation, 4 runs (spin-polarised): from 20 s (10 atoms, 576 k-points, 4 steps) to 27 s (20 atoms, 135 k-points, 6 steps) on 16 vCPUs (AMD EPYC), summing to 95 s.", "r²SCAN single point with band energies (20 atoms, 288 k-points, bands at 225 k-points, spin-polarised): 57 s on 16 vCPUs (AMD EPYC).", "Together these used 1.7 vCPU-hours."]}}